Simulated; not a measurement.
{"material": "amorphous Al₀.₉Si₀.₁O₀.₃₄N₀.₈ on 4H-SiC", "family": "amorphous insulators on GaN and silicon carbide", "design": {"channel": "4H-SiC", "host": "Al", "guest": "Si", "share": 0.1, "nitrogen": 0.7}, "what": "one periodic stack of amorphous Al₀.₉Si₀.₁O₀.₃₄N₀.₈ and 4H-SiC(0001), with two interfaces", "formula": "Al55C120H24N55O24Si126", "method": "Quenched from the melt with the learned potential PET-MAD, and partly relaxed in r²SCAN with the channel's inner planes held. The barriers use this stack's line-up, HSE06 edges for the channel, and dielectric-dependent PBE0 edges for the vibrating glass. The channel is two mirrored halves, whose backs are capped with hydrogen and face each other across a gap.", "check_against_measurements": {"summary": "Barriers for holes were compared with 18 photoemission values from three groups, mostly of simple oxides on GaN. A change of insulator within one group's values was 0.63 eV off, against 1.03 eV for predicting no change, but among the metal oxides alone it was hardly better than predicting no change. Barriers for electrons failed the same check (1.6 eV off, no better than no change), and oxynitrides, the interface's own dipole and the other properties are unchecked.", "properties": {"barrier for holes": {"bar": "missed, with an error in a change of 0.63 eV, where 0.5 was allowed and predicting no change gives 1.03", "least_change_taken_as_resolved": "0.65 eV"}}, "failed": {"barrier for electrons": "an error in a change of 1.63 eV, against a bar of 0.50 and 1.60 for predicting no change"}}, "known_limit": "Against 12 measured cases on GaN and SiC, ten of this method's conduction edges were within about 0.8 eV, as often high as low. MgO's was about 3 eV too low, and that of an oxide of Al and Ti 1.5 eV too high. So a change in the barrier for electrons between insulators was no better than predicting none.", "caveats": ["By our own rule, a cell is partly crystallised if its cations' strongest Bragg peak is over half a perfect crystal's. Glassy ones have 0.15 to 0.4 of it, and some lie between.", "The hybrid's gaps of these glasses can miss those of real films by about 2 eV either way. Silica's is 9.9 eV against a measured 8.9 (Afanas'ev and Stesmans, 2000), and MgO's barriers on GaN are 2.3 eV for holes and 0.1 for electrons, against a measured 1.2 and 2.8 (Supardan and colleagues, 2019)."], "quench_ps": 13.8, "partly_crystallised": false, "strongest_bragg_peak_of_the_cations": 0.3, "barriers_ev": {"electrons": 0.368, "holes": 1.014}, "r2scan_gap_at_one_k_point_ev": 1.814, "largest_force_left_ev_angstrom": 0.074, "structure_from_learned_potential": {"lattice_angstrom": [[9.228, 5.328, 0.0], [-9.228, 5.328, 0.0], [0.0, 0.0, 45.206]], "sites_fractional": [["Si", 0.9961, 0.4989, 0.6048], ["Si", 0.1647, 0.831, 0.607], ["Si", 0.9945, 0.996, 0.6078], ["Si", 0.1638, 0.3321, 0.6064], ["Si", 0.329, 0.6628, 0.6055], ["Si", 0.3285, 0.1623, 0.6081], ["Si", 0.4972, 0.4976, 0.6076], ["Si", 0.6635, 0.8341, 0.6087], ["Si", 0.4992, 0.9966, 0.6081], ["Si", 0.6642, 0.3312, 0.6058], ["Si", 0.8281, 0.6674, 0.6075], ["Si", 0.8325, 0.1664, 0.6073], ["C", 0.1636, 0.6647, 0.592], ["C", 0.3322, 0.9979, 0.5933], ["C", 0.163, 0.1637, 0.593], ["C", 0.3317, 0.4981, 0.5922], ["C", 0.4969, 0.8306, 0.5931], ["C", 0.4969, 0.3304, 0.5933], ["C", 0.6628, 0.6666, 0.5931], ["C", 0.83, 0.9988, 0.593], ["C", 0.6648, 0.1651, 0.5928], ["C", 0.8293, 0.4997, 0.5926], ["C", 0.9974, 0.8311, 0.5929], ["C", 0.9974, 0.333, 0.5922], ["Si", 0.1663, 0.6666, 0.5503], ["Si", 0.3332, 0.9999, 0.5513], ["Si", 0.166, 0.1658, 0.5511], ["Si", 0.3335, 0.4997, 0.5506], ["Si", 0.4999, 0.833, 0.551], ["Si", 0.4991, 0.3326, 0.551], ["Si", 0.666, 0.6671, 0.5512], ["Si", 0.8327, 0.9996, 0.5512], ["Si", 0.6661, 0.1661, 0.5509], ["Si", 0.8324, 0.5001, 0.5505], ["Si", 0.9995, 0.8333, 0.5511], ["Si", 0.9995, 0.3329, 0.5505], ["C", 0.1667, 0.5, 0.5367], ["C", 0.3333, 0.8333, 0.5367], ["C", 0.1667, 1.0, 0.5367], ["C", 0.3333, 0.3333, 0.5367], ["C", 0.5, 0.6667, 0.5367], ["C", 0.5, 0.1667, 0.5367], ["C", 0.6667, 0.5, 0.5367], ["C", 0.8333, 0.8333, 0.5367], ["C", 0.6667, 1.0, 0.5367], ["C", 0.8333, 0.3333, 0.5367], ["C", 0.0, 0.6667, 0.5367], ["C", 0.0, 0.1667, 0.5367], ["Si", 0.1667, 0.5, 0.4948], ["Si", 0.3333, 0.8333, 0.4948], ["Si", 0.1667, 1.0, 0.4948], ["Si", 0.3333, 0.3333, 0.4948], ["Si", 0.5, 0.6667, 0.4948], ["Si", 0.5, 0.1667, 0.4948], ["Si", 0.6667, 0.5, 0.4948], ["Si", 0.8333, 0.8333, 0.4948], ["Si", 0.6667, 1.0, 0.4948], ["Si", 0.8333, 0.3333, 0.4948], ["Si", 0.0, 0.6667, 0.4948], ["Si", 0.0, 0.1667, 0.4948], ["C", 0.1667, 0.6667, 0.4809], ["C", 0.3333, 0.0, 0.4809], ["C", 0.1667, 0.1667, 0.4809], ["C", 0.3333, 0.5, 0.4809], ["C", 0.5, 0.8333, 0.4809], ["C", 0.5, 0.3333, 0.4809], ["C", 0.6667, 0.6667, 0.4809], ["C", 0.8333, 0.0, 0.4809], ["C", 0.6667, 0.1667, 0.4809], ["C", 0.8333, 0.5, 0.4809], ["C", 0.0, 0.8333, 0.4809], ["C", 0.0, 0.3333, 0.4809], ["Si", 0.1667, 0.6667, 0.4391], ["Si", 0.3333, 0.0, 0.4391], ["Si", 0.1667, 0.1667, 0.4391], ["Si", 0.3333, 0.5, 0.4391], ["Si", 0.5, 0.8333, 0.4391], ["Si", 0.5, 0.3333, 0.4391], ["Si", 0.6667, 0.6667, 0.4391], ["Si", 0.8333, 0.0, 0.4391], ["Si", 0.6667, 0.1667, 0.4391], ["Si", 0.8333, 0.5, 0.4391], ["Si", 0.0, 0.8333, 0.4391], ["Si", 0.0, 0.3333, 0.4391], ["C", 1.0, 0.5, 0.4253], ["C", 0.1667, 0.8333, 0.4253], ["C", 0.0, 0.0, 0.4253], ["C", 0.1667, 0.3333, 0.4253], ["C", 0.3333, 0.6667, 0.4253], ["C", 0.3333, 0.1667, 0.4253], ["C", 0.5, 0.5, 0.4253], ["C", 0.6667, 0.8333, 0.4253], ["C", 0.5, 1.0, 0.4253], ["C", 0.6667, 0.3333, 0.4253], ["C", 0.8333, 0.6667, 0.4253], ["C", 0.8333, 0.1667, 0.4253], ["Si", 1.0, 0.5, 0.3834], ["Si", 0.1667, 0.8333, 0.3834], ["Si", 0.0, 0.0, 0.3834], ["Si", 0.1667, 0.3333, 0.3834], ["Si", 0.3333, 0.6667, 0.3834], ["Si", 0.3333, 0.1667, 0.3834], ["Si", 0.5, 0.5, 0.3834], ["Si", 0.6667, 0.8333, 0.3834], ["Si", 0.5, 1.0, 0.3834], ["Si", 0.6667, 0.3333, 0.3834], ["Si", 0.8333, 0.6667, 0.3834], ["Si", 0.8333, 0.1667, 0.3834], ["C", 0.1667, 0.6667, 0.3695], ["C", 0.3333, 0.0, 0.3695], ["C", 0.1667, 0.1667, 0.3695], ["C", 0.3333, 0.5, 0.3695], ["C", 0.5, 0.8333, 0.3695], ["C", 0.5, 0.3333, 0.3695], ["C", 0.6667, 0.6667, 0.3695], ["C", 0.8333, 0.0, 0.3695], ["C", 0.6667, 0.1667, 0.3695], ["C", 0.8333, 0.5, 0.3695], ["C", 0.0, 0.8333, 0.3695], ["C", 0.0, 0.3333, 0.3695], ["H", 0.1667, 0.6667, 0.3458], ["H", 0.3333, 0.0, 0.3458], ["H", 0.1667, 0.1667, 0.3458], ["H", 0.3333, 0.5, 0.3458], ["H", 0.5, 0.8333, 0.3458], ["H", 0.5, 0.3333, 0.3458], ["H", 0.6667, 0.6667, 0.3458], ["H", 0.8333, 0.0, 0.3458], ["H", 0.6667, 0.1667, 0.3458], ["H", 0.8333, 0.5, 0.3458], ["H", 0.0, 0.8333, 0.3458], ["H", 0.0, 0.3333, 0.3458], ["Si", 0.0035, 0.5079, 0.0002], ["Si", 0.1696, 0.8446, 0.9996], ["Si", 0.9978, 0.0064, 0.0026], ["Si", 0.1735, 0.3461, 0.9993], ["Si", 0.3365, 0.6794, 0.0005], ["Si", 0.3388, 0.1833, 0.9987], ["Si", 0.5086, 0.5129, 0.9988], ["Si", 0.6738, 0.8452, 0.9995], ["Si", 0.5031, 0.0084, 0.0021], ["Si", 0.6707, 0.3431, 0.9992], ["Si", 0.8379, 0.6771, 0.0], ["Si", 0.8419, 0.176, 0.0011], ["C", 0.1694, 0.6771, 0.0138], ["C", 0.3359, 0.0116, 0.0137], ["C", 0.168, 0.1758, 0.0135], ["C", 0.3392, 0.511, 0.0132], ["C", 0.5046, 0.8409, 0.0144], ["C", 0.5046, 0.3442, 0.0135], ["C", 0.6719, 0.6769, 0.0137], ["C", 0.8344, 0.0067, 0.0155], ["C", 0.6715, 0.1755, 0.0134], ["C", 0.8372, 0.509, 0.0135], ["C", 0.0032, 0.8405, 0.0143], ["C", 0.0069, 0.3431, 0.0142], ["Si", 0.1672, 0.6687, 0.0557], ["Si", 0.3334, 0.0022, 0.0556], ["Si", 0.1671, 0.1687, 0.0556], ["Si", 0.3344, 0.5018, 0.0554], ["Si", 0.5008, 0.834, 0.056], ["Si", 0.5007, 0.3351, 0.0553], ["Si", 0.6672, 0.668, 0.0555], ["Si", 0.833, 0.0005, 0.0565], ["Si", 0.6674, 0.1685, 0.0556], ["Si", 0.8338, 0.5015, 0.0554], ["Si", 0.0007, 0.8338, 0.056], ["Si", 0.0017, 0.3349, 0.0558], ["C", 0.1667, 0.5, 0.0695], ["C", 0.3333, 0.8333, 0.0695], ["C", 0.1667, 1.0, 0.0695], ["C", 0.3333, 0.3333, 0.0695], ["C", 0.5, 0.6667, 0.0695], ["C", 0.5, 0.1667, 0.0695], ["C", 0.6667, 0.5, 0.0695], ["C", 0.8333, 0.8333, 0.0695], ["C", 0.6667, 1.0, 0.0695], ["C", 0.8333, 0.3333, 0.0695], ["C", 0.0, 0.6667, 0.0695], ["C", 0.0, 0.1667, 0.0695], ["Si", 0.1667, 0.5, 0.1114], ["Si", 0.3333, 0.8333, 0.1114], ["Si", 0.1667, 1.0, 0.1114], ["Si", 0.3333, 0.3333, 0.1114], ["Si", 0.5, 0.6667, 0.1114], ["Si", 0.5, 0.1667, 0.1114], ["Si", 0.6667, 0.5, 0.1114], ["Si", 0.8333, 0.8333, 0.1114], ["Si", 0.6667, 1.0, 0.1114], ["Si", 0.8333, 0.3333, 0.1114], ["Si", 0.0, 0.6667, 0.1114], ["Si", 0.0, 0.1667, 0.1114], ["C", 0.1667, 0.6667, 0.1253], ["C", 0.3333, 0.0, 0.1253], ["C", 0.1667, 0.1667, 0.1253], ["C", 0.3333, 0.5, 0.1253], ["C", 0.5, 0.8333, 0.1253], ["C", 0.5, 0.3333, 0.1253], ["C", 0.6667, 0.6667, 0.1253], ["C", 0.8333, 0.0, 0.1253], ["C", 0.6667, 0.1667, 0.1253], ["C", 0.8333, 0.5, 0.1253], ["C", 0.0, 0.8333, 0.1253], ["C", 0.0, 0.3333, 0.1253], ["Si", 0.1667, 0.6667, 0.1671], ["Si", 0.3333, 0.0, 0.1671], ["Si", 0.1667, 0.1667, 0.1671], ["Si", 0.3333, 0.5, 0.1671], ["Si", 0.5, 0.8333, 0.1671], ["Si", 0.5, 0.3333, 0.1671], ["Si", 0.6667, 0.6667, 0.1671], ["Si", 0.8333, 0.0, 0.1671], ["Si", 0.6667, 0.1667, 0.1671], ["Si", 0.8333, 0.5, 0.1671], ["Si", 0.0, 0.8333, 0.1671], ["Si", 0.0, 0.3333, 0.1671], ["C", 1.0, 0.5, 0.1809], ["C", 0.1667, 0.8333, 0.1809], ["C", 0.0, 0.0, 0.1809], ["C", 0.1667, 0.3333, 0.1809], ["C", 0.3333, 0.6667, 0.1809], ["C", 0.3333, 0.1667, 0.1809], ["C", 0.5, 0.5, 0.1809], ["C", 0.6667, 0.8333, 0.1809], ["C", 0.5, 1.0, 0.1809], ["C", 0.6667, 0.3333, 0.1809], ["C", 0.8333, 0.6667, 0.1809], ["C", 0.8333, 0.1667, 0.1809], ["Si", 1.0, 0.5, 0.2228], ["Si", 0.1667, 0.8333, 0.2228], ["Si", 0.0, 0.0, 0.2228], ["Si", 0.1667, 0.3333, 0.2228], ["Si", 0.3333, 0.6667, 0.2228], ["Si", 0.3333, 0.1667, 0.2228], ["Si", 0.5, 0.5, 0.2228], ["Si", 0.6667, 0.8333, 0.2228], ["Si", 0.5, 1.0, 0.2228], ["Si", 0.6667, 0.3333, 0.2228], ["Si", 0.8333, 0.6667, 0.2228], ["Si", 0.8333, 0.1667, 0.2228], ["C", 0.1667, 0.6667, 0.2367], ["C", 0.3333, 0.0, 0.2367], ["C", 0.1667, 0.1667, 0.2367], ["C", 0.3333, 0.5, 0.2367], ["C", 0.5, 0.8333, 0.2367], ["C", 0.5, 0.3333, 0.2367], ["C", 0.6667, 0.6667, 0.2367], ["C", 0.8333, 0.0, 0.2367], ["C", 0.6667, 0.1667, 0.2367], ["C", 0.8333, 0.5, 0.2367], ["C", 0.0, 0.8333, 0.2367], ["C", 0.0, 0.3333, 0.2367], ["H", 0.1667, 0.6667, 0.2604], ["H", 0.3333, 0.0, 0.2604], ["H", 0.1667, 0.1667, 0.2604], ["H", 0.3333, 0.5, 0.2604], ["H", 0.5, 0.8333, 0.2604], ["H", 0.5, 0.3333, 0.2604], ["H", 0.6667, 0.6667, 0.2604], ["H", 0.8333, 0.0, 0.2604], ["H", 0.6667, 0.1667, 0.2604], ["H", 0.8333, 0.5, 0.2604], ["H", 0.0, 0.8333, 0.2604], ["H", 0.0, 0.3333, 0.2604], ["N", 0.9477, 0.6242, 0.6945], ["N", 0.077, 0.9615, 0.9153], ["Al", 0.7741, 0.161, 0.7224], ["Al", 0.2756, 0.7288, 0.8268], ["Al", 0.7524, 0.7391, 0.8288], ["N", 0.6134, 0.4147, 0.8539], ["O", 0.4704, 0.9526, 0.7573], ["N", 0.5906, 0.5715, 0.8041], ["N", 0.7369, 0.6817, 0.9086], ["O", 0.9912, 0.5054, 0.6426], ["Al", 0.1616, 0.2432, 0.7182], ["N", 0.8233, 0.6651, 0.6462], ["Al", 0.0152, 0.2665, 0.7682], ["O", 0.0999, 0.197, 0.8673], ["N", 0.7664, 0.5915, 0.7537], ["N", 0.5068, 0.9987, 0.6463], ["N", 0.4942, 0.1469, 0.6925], ["O", 0.1341, 0.9548, 0.6918], ["N", 0.8553, 0.1011, 0.7514], ["N", 0.4444, 0.737, 0.8108], ["O", 0.1554, 0.495, 0.9076], ["Al", 0.1516, 0.1623, 0.6626], ["N", 0.6231, 0.4627, 0.6974], ["O", 0.0889, 0.762, 0.7521], ["O", 0.2882, 0.0483, 0.7436], ["Al", 0.0337, 0.9036, 0.826], ["Al", 0.2773, 0.1609, 0.7732], ["O", 0.1985, 0.3774, 0.9617], ["N", 0.1175, 0.6375, 0.8055], ["Al", 0.5315, 0.8604, 0.6743], ["Al", 0.3473, 0.0866, 0.8281], ["Si", 0.623, 0.6213, 0.7665], ["Al", 0.9296, 0.7527, 0.7675], ["N", 0.8152, 0.3162, 0.6942], ["N", 0.6722, 0.133, 0.9213], ["Si", 0.147, 0.8464, 0.9193], ["Al", 0.9894, 0.0186, 0.8854], ["N", 0.3185, 0.3338, 0.6937], ["Al", 0.7605, 0.9933, 0.7832], ["N", 0.6769, 0.3637, 0.962], ["N", 0.6654, 0.8389, 0.6473], ["Al", 0.6519, 0.6717, 0.6638], ["Al", 0.7896, 0.9156, 0.7271], ["N", 0.5888, 0.6679, 0.8569], ["Al", 0.0056, 0.8297, 0.6635], ["N", 0.9077, 0.7399, 0.8075], ["N", 0.3268, 0.8967, 0.913], ["Si", 0.3499, 0.8667, 0.9486], ["Al", 0.4678, 0.7848, 0.7679], ["O", 0.48, 0.707, 0.9093], ["Al", 0.1614, 0.5146, 0.9459], ["N", 0.4625, 0.6454, 0.6922], ["O", 0.3434, 0.9218, 0.8389], ["Al", 0.8039, 0.4199, 0.7638], ["N", 0.1622, 0.3339, 0.6442], ["Al", 0.6355, 0.3046, 0.7111], ["N", 0.174, 0.2443, 0.7585], ["Al", 0.4701, 0.4936, 0.7116], ["N", 0.1917, 0.8711, 0.9608], ["Al", 0.7089, 0.5381, 0.9395], ["N", 0.3236, 0.2001, 0.9611], ["Al", 0.0038, 0.3127, 0.6676], ["N", 0.2673, 0.6767, 0.8662], ["Al", 0.1619, 0.0412, 0.9502], ["N", 0.027, 0.6833, 0.9098], ["Al", 0.1609, 0.6605, 0.6628], ["Al", 0.6003, 0.3943, 0.8135], ["O", 0.0175, 0.5069, 0.9646], ["N", 0.6582, 0.0737, 0.8039], ["Si", 0.6813, 0.2841, 0.9308], ["N", 0.3223, 0.1561, 0.6467], ["Al", 0.8373, 0.0156, 0.666], ["O", 0.99, 0.992, 0.9661], ["Al", 0.3147, 0.6634, 0.71], ["Al", 0.7528, 0.0409, 0.9404], ["Si", 0.4658, 0.5928, 0.8266], ["N", 0.9863, 0.4458, 0.7515], ["O", 0.6771, 0.336, 0.644], ["Al", 0.9026, 0.7043, 0.8845], ["Al", 0.8072, 0.2523, 0.82], ["O", 0.4769, 0.5113, 0.7496], ["Al", 0.832, 0.505, 0.662], ["N", 0.5822, 0.9302, 0.8687], ["N", 0.9789, 0.2611, 0.8087], ["Al", 0.0846, 0.5915, 0.884], ["N", 0.1661, 0.8239, 0.6456], ["Al", 0.6671, 0.1674, 0.6639], ["O", 0.8594, 0.172, 0.9661], ["Al", 0.3885, 0.8723, 0.8761], ["Al", 0.5588, 0.1257, 0.7775], ["Al", 0.3044, 0.2905, 0.8696], ["O", 0.8368, 0.6902, 0.9631], ["N", 0.493, 0.4951, 0.6459], ["N", 0.9316, 0.8619, 0.8601], ["N", 0.7825, 0.4081, 0.8043], ["Al", 0.5116, 0.6936, 0.9467], ["O", 0.3263, 0.1468, 0.8617], ["Al", 0.1165, 0.9144, 0.7289], ["Al", 0.5968, 0.9158, 0.8286], ["N", 0.6963, 0.9915, 0.6989], ["Al", 0.3604, 0.3677, 0.9419], ["N", 0.8181, 0.9825, 0.9065], ["O", 0.1796, 0.0398, 0.8073], ["N", 0.9903, 0.9898, 0.6463], ["Al", 0.3288, 0.5591, 0.8864], ["N", 0.668, 0.2454, 0.7469], ["O", 0.7761, 0.7739, 0.6993], ["N", 0.3121, 0.4403, 0.8425], ["Al", 0.1294, 0.6252, 0.7659], ["N", 0.7083, 0.414, 0.9068], ["N", 0.0103, 0.1665, 0.692], ["Al", 0.4136, 0.9994, 0.7221], ["O", 0.3084, 0.6472, 0.6424], ["N", 0.9169, 0.5586, 0.8609], ["N", 0.6532, 0.8023, 0.7607], ["Al", 0.1173, 0.3068, 0.8346], ["Al", 0.4598, 0.32, 0.6688], ["N", 0.5171, 0.5279, 0.9599], ["O", 0.4922, 0.9908, 0.9659], ["O", 0.954, 0.8994, 0.7446], ["Al", 0.3229, 0.4929, 0.664], ["Al", 0.7162, 0.1042, 0.8841], ["N", 0.148, 0.5154, 0.6908], ["O", 0.7587, 0.9046, 0.8179], ["Al", 0.7918, 0.6234, 0.7121], ["N", 0.7828, 0.2605, 0.8608], ["N", 0.8343, 0.1727, 0.6456], ["N", 0.3872, 0.4168, 0.9013], ["Al", 0.5853, 0.5196, 0.883], ["Si", 0.7516, 0.3991, 0.8692], ["N", 0.6833, 0.8549, 0.9604], ["Al", 0.3396, 0.9924, 0.665], ["Al", 0.9382, 0.5827, 0.8195], ["O", 0.3015, 0.663, 0.7501], ["N", 0.3478, 0.8413, 0.6957], ["Al", 0.6465, 0.8086, 0.8873], ["Al", 0.9818, 0.4822, 0.7107], ["N", 0.3367, 0.6954, 0.9606], ["Al", 0.8442, 0.8449, 0.9374], ["N", 0.4551, 0.2093, 0.7969]]}, "structure_after_r2scan": {"lattice_angstrom": [[9.228, 5.328, 0.0], [-9.228, 5.328, 0.0], [0.0, 0.0, 45.206]], "sites_fractional": [["Si", 0.9969, 0.4966, 0.6045], ["Si", 0.1655, 0.828, 0.6064], ["Si", 0.9951, 0.994, 0.6067], ["Si", 0.1641, 0.3292, 0.6055], ["Si", 0.3287, 0.6595, 0.6051], ["Si", 0.3292, 0.1592, 0.6071], ["Si", 0.4975, 0.4943, 0.6069], ["Si", 0.6631, 0.8295, 0.608], ["Si", 0.5001, 0.9931, 0.6074], ["Si", 0.6648, 0.328, 0.6053], ["Si", 0.8291, 0.6645, 0.6067], ["Si", 0.8332, 0.1634, 0.6068], ["C", 0.164, 0.6622, 0.5917], ["C", 0.3329, 0.9951, 0.5928], ["C", 0.1638, 0.1615, 0.5923], ["C", 0.3322, 0.4957, 0.5919], ["C", 0.4967, 0.8271, 0.5927], ["C", 0.4977, 0.3277, 0.5929], ["C", 0.6634, 0.6634, 0.5928], ["C", 0.8298, 0.9957, 0.5926], ["C", 0.6654, 0.1624, 0.5926], ["C", 0.8298, 0.4969, 0.5923], ["C", 0.9983, 0.8289, 0.5925], ["C", 0.9977, 0.3307, 0.592], ["Si", 0.1663, 0.6661, 0.5502], ["Si", 0.3333, 0.9992, 0.551], ["Si", 0.1661, 0.1654, 0.5508], ["Si", 0.3336, 0.4994, 0.5505], ["Si", 0.4997, 0.8322, 0.5509], ["Si", 0.4993, 0.3321, 0.5509], ["Si", 0.666, 0.6665, 0.551], ["Si", 0.8325, 0.999, 0.551], ["Si", 0.6662, 0.1656, 0.5508], ["Si", 0.8324, 0.4996, 0.5504], ["Si", 0.9996, 0.8327, 0.5508], ["Si", 0.9994, 0.3326, 0.5504], ["C", 0.1667, 0.5, 0.5367], ["C", 0.3333, 0.8333, 0.5367], ["C", 0.1667, 1.0, 0.5367], ["C", 0.3333, 0.3333, 0.5367], ["C", 0.5, 0.6667, 0.5367], ["C", 0.5, 0.1667, 0.5367], ["C", 0.6667, 0.5, 0.5367], ["C", 0.8333, 0.8333, 0.5367], ["C", 0.6667, 1.0, 0.5367], ["C", 0.8333, 0.3333, 0.5367], ["C", 0.0, 0.6667, 0.5367], ["C", 0.0, 0.1667, 0.5367], ["Si", 0.1667, 0.5, 0.4948], ["Si", 0.3333, 0.8333, 0.4948], ["Si", 0.1667, 1.0, 0.4948], ["Si", 0.3333, 0.3333, 0.4948], ["Si", 0.5, 0.6667, 0.4948], ["Si", 0.5, 0.1667, 0.4948], ["Si", 0.6667, 0.5, 0.4948], ["Si", 0.8333, 0.8333, 0.4948], ["Si", 0.6667, 1.0, 0.4948], ["Si", 0.8333, 0.3333, 0.4948], ["Si", 0.0, 0.6667, 0.4948], ["Si", 0.0, 0.1667, 0.4948], ["C", 0.1667, 0.6667, 0.4809], ["C", 0.3333, 0.0, 0.4809], ["C", 0.1667, 0.1667, 0.4809], ["C", 0.3333, 0.5, 0.4809], ["C", 0.5, 0.8333, 0.4809], ["C", 0.5, 0.3333, 0.4809], ["C", 0.6667, 0.6667, 0.4809], ["C", 0.8333, 0.0, 0.4809], ["C", 0.6667, 0.1667, 0.4809], ["C", 0.8333, 0.5, 0.4809], ["C", 0.0, 0.8333, 0.4809], ["C", 0.0, 0.3333, 0.4809], ["Si", 0.1667, 0.6667, 0.4391], ["Si", 0.3333, 0.0, 0.4391], ["Si", 0.1667, 0.1667, 0.4391], ["Si", 0.3333, 0.5, 0.4391], ["Si", 0.5, 0.8333, 0.4391], ["Si", 0.5, 0.3333, 0.4391], ["Si", 0.6667, 0.6667, 0.4391], ["Si", 0.8333, 0.0, 0.4391], ["Si", 0.6667, 0.1667, 0.4391], ["Si", 0.8333, 0.5, 0.4391], ["Si", 0.0, 0.8333, 0.4391], ["Si", 0.0, 0.3333, 0.4391], ["C", 1.0, 0.5, 0.4253], ["C", 0.1667, 0.8333, 0.4253], ["C", 0.0, 0.0, 0.4253], ["C", 0.1667, 0.3333, 0.4253], ["C", 0.3333, 0.6667, 0.4253], ["C", 0.3333, 0.1667, 0.4253], ["C", 0.5, 0.5, 0.4253], ["C", 0.6667, 0.8333, 0.4253], ["C", 0.5, 1.0, 0.4253], ["C", 0.6667, 0.3333, 0.4253], ["C", 0.8333, 0.6667, 0.4253], ["C", 0.8333, 0.1667, 0.4253], ["Si", 1.0, 0.5, 0.3834], ["Si", 0.1667, 0.8333, 0.3834], ["Si", 0.0, 0.0, 0.3834], ["Si", 0.1667, 0.3333, 0.3834], ["Si", 0.3333, 0.6667, 0.3834], ["Si", 0.3333, 0.1667, 0.3834], ["Si", 0.5, 0.5, 0.3834], ["Si", 0.6667, 0.8333, 0.3834], ["Si", 0.5, 1.0, 0.3834], ["Si", 0.6667, 0.3333, 0.3834], ["Si", 0.8333, 0.6667, 0.3834], ["Si", 0.8333, 0.1667, 0.3834], ["C", 0.1667, 0.6667, 0.3695], ["C", 0.3333, 0.0, 0.3695], ["C", 0.1667, 0.1667, 0.3695], ["C", 0.3333, 0.5, 0.3695], ["C", 0.5, 0.8333, 0.3695], ["C", 0.5, 0.3333, 0.3695], ["C", 0.6667, 0.6667, 0.3695], ["C", 0.8333, 0.0, 0.3695], ["C", 0.6667, 0.1667, 0.3695], ["C", 0.8333, 0.5, 0.3695], ["C", 0.0, 0.8333, 0.3695], ["C", 0.0, 0.3333, 0.3695], ["H", 0.1667, 0.6667, 0.3458], ["H", 0.3333, 0.0, 0.3458], ["H", 0.1667, 0.1667, 0.3458], ["H", 0.3333, 0.5, 0.3458], ["H", 0.5, 0.8333, 0.3458], ["H", 0.5, 0.3333, 0.3458], ["H", 0.6667, 0.6667, 0.3458], ["H", 0.8333, 0.0, 0.3458], ["H", 0.6667, 0.1667, 0.3458], ["H", 0.8333, 0.5, 0.3458], ["H", 0.0, 0.8333, 0.3458], ["H", 0.0, 0.3333, 0.3458], ["Si", 0.001, 0.5019, 0.0001], ["Si", 0.1673, 0.8376, 0.9997], ["Si", 0.9957, 0.0005, 0.0022], ["Si", 0.1709, 0.3391, 0.9995], ["Si", 0.3339, 0.6727, 0.0007], ["Si", 0.3361, 0.1755, 0.9983], ["Si", 0.5059, 0.5051, 0.9988], ["Si", 0.6717, 0.8388, 0.9994], ["Si", 0.5005, 0.0019, 0.0018], ["Si", 0.6685, 0.336, 0.9991], ["Si", 0.8354, 0.6705, 0.9999], ["Si", 0.8395, 0.1698, 0.0006], ["C", 0.1672, 0.6711, 0.0139], ["C", 0.3341, 0.0056, 0.0136], ["C", 0.1662, 0.1699, 0.0133], ["C", 0.3373, 0.5052, 0.0132], ["C", 0.5028, 0.8357, 0.0142], ["C", 0.5024, 0.3377, 0.0133], ["C", 0.6697, 0.6709, 0.0136], ["C", 0.833, 0.0017, 0.0152], ["C", 0.6694, 0.1693, 0.0131], ["C", 0.8351, 0.5034, 0.0133], ["C", 0.0011, 0.8352, 0.0141], ["C", 0.0042, 0.3372, 0.014], ["Si", 0.1667, 0.6676, 0.0557], ["Si", 0.3332, 0.0014, 0.0555], ["Si", 0.1665, 0.1676, 0.0555], ["Si", 0.3341, 0.5009, 0.0554], ["Si", 0.5007, 0.8331, 0.0559], ["Si", 0.5002, 0.3339, 0.0552], ["Si", 0.6669, 0.6671, 0.0555], ["Si", 0.8327, 0.9997, 0.0563], ["Si", 0.667, 0.1673, 0.0554], ["Si", 0.8335, 0.5006, 0.0554], ["Si", 0.0002, 0.8329, 0.0559], ["Si", 0.001, 0.3337, 0.0557], ["C", 0.1667, 0.5, 0.0695], ["C", 0.3333, 0.8333, 0.0695], ["C", 0.1667, 1.0, 0.0695], ["C", 0.3333, 0.3333, 0.0695], ["C", 0.5, 0.6667, 0.0695], ["C", 0.5, 0.1667, 0.0695], ["C", 0.6667, 0.5, 0.0695], ["C", 0.8333, 0.8333, 0.0695], ["C", 0.6667, 1.0, 0.0695], ["C", 0.8333, 0.3333, 0.0695], ["C", 0.0, 0.6667, 0.0695], ["C", 0.0, 0.1667, 0.0695], ["Si", 0.1667, 0.5, 0.1114], ["Si", 0.3333, 0.8333, 0.1114], ["Si", 0.1667, 1.0, 0.1114], ["Si", 0.3333, 0.3333, 0.1114], ["Si", 0.5, 0.6667, 0.1114], ["Si", 0.5, 0.1667, 0.1114], ["Si", 0.6667, 0.5, 0.1114], ["Si", 0.8333, 0.8333, 0.1114], ["Si", 0.6667, 1.0, 0.1114], ["Si", 0.8333, 0.3333, 0.1114], ["Si", 0.0, 0.6667, 0.1114], ["Si", 0.0, 0.1667, 0.1114], ["C", 0.1667, 0.6667, 0.1253], ["C", 0.3333, 0.0, 0.1253], ["C", 0.1667, 0.1667, 0.1253], ["C", 0.3333, 0.5, 0.1253], ["C", 0.5, 0.8333, 0.1253], ["C", 0.5, 0.3333, 0.1253], ["C", 0.6667, 0.6667, 0.1253], ["C", 0.8333, 0.0, 0.1253], ["C", 0.6667, 0.1667, 0.1253], ["C", 0.8333, 0.5, 0.1253], ["C", 0.0, 0.8333, 0.1253], ["C", 0.0, 0.3333, 0.1253], ["Si", 0.1667, 0.6667, 0.1671], ["Si", 0.3333, 0.0, 0.1671], ["Si", 0.1667, 0.1667, 0.1671], ["Si", 0.3333, 0.5, 0.1671], ["Si", 0.5, 0.8333, 0.1671], ["Si", 0.5, 0.3333, 0.1671], ["Si", 0.6667, 0.6667, 0.1671], ["Si", 0.8333, 0.0, 0.1671], ["Si", 0.6667, 0.1667, 0.1671], ["Si", 0.8333, 0.5, 0.1671], ["Si", 0.0, 0.8333, 0.1671], ["Si", 0.0, 0.3333, 0.1671], ["C", 1.0, 0.5, 0.1809], ["C", 0.1667, 0.8333, 0.1809], ["C", 0.0, 0.0, 0.1809], ["C", 0.1667, 0.3333, 0.1809], ["C", 0.3333, 0.6667, 0.1809], ["C", 0.3333, 0.1667, 0.1809], ["C", 0.5, 0.5, 0.1809], ["C", 0.6667, 0.8333, 0.1809], ["C", 0.5, 1.0, 0.1809], ["C", 0.6667, 0.3333, 0.1809], ["C", 0.8333, 0.6667, 0.1809], ["C", 0.8333, 0.1667, 0.1809], ["Si", 1.0, 0.5, 0.2228], ["Si", 0.1667, 0.8333, 0.2228], ["Si", 0.0, 0.0, 0.2228], ["Si", 0.1667, 0.3333, 0.2228], ["Si", 0.3333, 0.6667, 0.2228], ["Si", 0.3333, 0.1667, 0.2228], ["Si", 0.5, 0.5, 0.2228], ["Si", 0.6667, 0.8333, 0.2228], ["Si", 0.5, 1.0, 0.2228], ["Si", 0.6667, 0.3333, 0.2228], ["Si", 0.8333, 0.6667, 0.2228], ["Si", 0.8333, 0.1667, 0.2228], ["C", 0.1667, 0.6667, 0.2367], ["C", 0.3333, 0.0, 0.2367], ["C", 0.1667, 0.1667, 0.2367], ["C", 0.3333, 0.5, 0.2367], ["C", 0.5, 0.8333, 0.2367], ["C", 0.5, 0.3333, 0.2367], ["C", 0.6667, 0.6667, 0.2367], ["C", 0.8333, 0.0, 0.2367], ["C", 0.6667, 0.1667, 0.2367], ["C", 0.8333, 0.5, 0.2367], ["C", 0.0, 0.8333, 0.2367], ["C", 0.0, 0.3333, 0.2367], ["H", 0.1667, 0.6667, 0.2604], ["H", 0.3333, 0.0, 0.2604], ["H", 0.1667, 0.1667, 0.2604], ["H", 0.3333, 0.5, 0.2604], ["H", 0.5, 0.8333, 0.2604], ["H", 0.5, 0.3333, 0.2604], ["H", 0.6667, 0.6667, 0.2604], ["H", 0.8333, 0.0, 0.2604], ["H", 0.6667, 0.1667, 0.2604], ["H", 0.8333, 0.5, 0.2604], ["H", 0.0, 0.8333, 0.2604], ["H", 0.0, 0.3333, 0.2604], ["N", 0.9328, 0.5981, 0.6953], ["N", 0.0681, 0.9409, 0.9153], ["Al", 0.7604, 0.134, 0.723], ["Al", 0.2626, 0.6983, 0.8271], ["Al", 0.7361, 0.7031, 0.8287], ["N", 0.6072, 0.3919, 0.8533], ["O", 0.4566, 0.9223, 0.7564], ["N", 0.5744, 0.5394, 0.8038], ["N", 0.7284, 0.6604, 0.9083], ["O", 0.9921, 0.505, 0.6419], ["Al", 0.1544, 0.2177, 0.7177], ["N", 0.8266, 0.663, 0.6455], ["Al", 0.0024, 0.2319, 0.768], ["O", 0.0881, 0.1693, 0.8669], ["N", 0.7486, 0.5578, 0.7538], ["N", 0.5086, 0.9929, 0.6456], ["N", 0.4787, 0.12, 0.693], ["O", 0.1131, 0.933, 0.6926], ["N", 0.8416, 0.0684, 0.7511], ["N", 0.431, 0.7065, 0.8108], ["O", 0.1471, 0.4726, 0.9086], ["Al", 0.1557, 0.161, 0.662], ["N", 0.6085, 0.4355, 0.6972], ["O", 0.072, 0.7275, 0.7522], ["O", 0.2693, 0.0124, 0.7435], ["Al", 0.018, 0.8696, 0.826], ["Al", 0.2612, 0.1256, 0.7731], ["O", 0.1956, 0.3674, 0.9619], ["N", 0.1048, 0.6045, 0.8056], ["Al", 0.5259, 0.8456, 0.6735], ["Al", 0.3327, 0.0562, 0.8281], ["Si", 0.6068, 0.5894, 0.7665], ["Al", 0.9127, 0.718, 0.7677], ["N", 0.7981, 0.2887, 0.695], ["N", 0.6655, 0.1153, 0.9209], ["Si", 0.1386, 0.8265, 0.9196], ["Al", 0.9793, 0.9928, 0.885], ["N", 0.3087, 0.3131, 0.6924], ["Al", 0.748, 0.9598, 0.783], ["N", 0.6732, 0.3509, 0.9617], ["N", 0.6639, 0.8305, 0.6466], ["Al", 0.6532, 0.6649, 0.6631], ["Al", 0.7717, 0.8835, 0.7268], ["N", 0.5751, 0.6384, 0.8569], ["Al", 0.0067, 0.8312, 0.6613], ["N", 0.8922, 0.7046, 0.8078], ["N", 0.3185, 0.8764, 0.9126], ["Si", 0.345, 0.8543, 0.9485], ["Al", 0.4538, 0.7558, 0.7681], ["O", 0.4718, 0.6847, 0.9096], ["Al", 0.1567, 0.5029, 0.9465], ["N", 0.4513, 0.6248, 0.6921], ["O", 0.3278, 0.8913, 0.839], ["Al", 0.7907, 0.3877, 0.7639], ["N", 0.1639, 0.3289, 0.6432], ["Al", 0.6203, 0.2769, 0.7114], ["N", 0.1622, 0.2122, 0.7578], ["Al", 0.4587, 0.4713, 0.711], ["N", 0.1876, 0.8594, 0.9605], ["Al", 0.6992, 0.5217, 0.9399], ["N", 0.3191, 0.1863, 0.9605], ["Al", 0.0083, 0.3057, 0.6674], ["N", 0.2586, 0.6493, 0.8664], ["Al", 0.1572, 0.0267, 0.9498], ["N", 0.0217, 0.6635, 0.9094], ["Al", 0.1664, 0.6616, 0.6642], ["Al", 0.5871, 0.3631, 0.8133], ["O", 0.0142, 0.4992, 0.9646], ["N", 0.6446, 0.0397, 0.8033], ["Si", 0.6743, 0.2662, 0.931], ["N", 0.3238, 0.1508, 0.6457], ["Al", 0.8378, 0.0099, 0.6659], ["O", 0.9863, 0.982, 0.9656], ["Al", 0.3025, 0.6383, 0.71], ["Al", 0.7491, 0.0267, 0.9404], ["Si", 0.4516, 0.5623, 0.8268], ["N", 0.9725, 0.4147, 0.7509], ["O", 0.678, 0.3313, 0.6436], ["Al", 0.8924, 0.6766, 0.8846], ["Al", 0.7926, 0.2192, 0.8197], ["O", 0.4622, 0.481, 0.749], ["Al", 0.8345, 0.5023, 0.6606], ["N", 0.5724, 0.9028, 0.8685], ["N", 0.9649, 0.229, 0.8083], ["Al", 0.0764, 0.5665, 0.8844], ["N", 0.1674, 0.8213, 0.645], ["Al", 0.6696, 0.1604, 0.6633], ["O", 0.855, 0.1621, 0.9654], ["Al", 0.3789, 0.8458, 0.876], ["Al", 0.5441, 0.0929, 0.7773], ["Al", 0.2919, 0.2649, 0.8694], ["O", 0.8318, 0.6778, 0.9628], ["N", 0.4941, 0.4897, 0.6452], ["N", 0.9208, 0.833, 0.8603], ["N", 0.7692, 0.3761, 0.8042], ["Al", 0.5065, 0.681, 0.947], ["O", 0.3169, 0.1234, 0.8613], ["Al", 0.0965, 0.8784, 0.7287], ["Al", 0.5853, 0.884, 0.8286], ["N", 0.6902, 0.9684, 0.6985], ["Al", 0.354, 0.3536, 0.9421], ["N", 0.8089, 0.963, 0.9058], ["O", 0.1638, 0.0058, 0.8073], ["N", 0.9923, 0.9886, 0.6451], ["Al", 0.321, 0.5364, 0.8875], ["N", 0.6537, 0.2142, 0.747], ["O", 0.756, 0.7425, 0.6994], ["N", 0.298, 0.4088, 0.8415], ["Al", 0.1153, 0.5926, 0.7661], ["N", 0.6954, 0.391, 0.9062], ["N", 0.0078, 0.1557, 0.6909], ["Al", 0.396, 0.9703, 0.7215], ["O", 0.3088, 0.6424, 0.6421], ["N", 0.9086, 0.53, 0.8613], ["N", 0.6371, 0.7702, 0.7603], ["Al", 0.1031, 0.2787, 0.8344], ["Al", 0.4598, 0.3138, 0.6678], ["N", 0.5128, 0.5153, 0.9596], ["O", 0.486, 0.9803, 0.9655], ["O", 0.934, 0.8617, 0.7445], ["Al", 0.3226, 0.4862, 0.6626], ["Al", 0.708, 0.0766, 0.8843], ["N", 0.1358, 0.4976, 0.6897], ["O", 0.745, 0.8698, 0.8174], ["Al", 0.7762, 0.5952, 0.7123], ["N", 0.7693, 0.2306, 0.8604], ["N", 0.8363, 0.1681, 0.6451], ["N", 0.3778, 0.3938, 0.901], ["Al", 0.576, 0.4912, 0.8833], ["Si", 0.7418, 0.3713, 0.8691], ["N", 0.6787, 0.8428, 0.96], ["Al", 0.343, 0.9895, 0.6633], ["Al", 0.9257, 0.5496, 0.8198], ["O", 0.2879, 0.6349, 0.7499], ["N", 0.3324, 0.8141, 0.6942], ["Al", 0.6381, 0.7814, 0.8874], ["Al", 0.9666, 0.4559, 0.7104], ["N", 0.3327, 0.6846, 0.9606], ["Al", 0.841, 0.83, 0.9374], ["N", 0.4409, 0.1771, 0.7966]]}, "definitions": "The barrier for holes is the channel's valence edge less the insulator's, and that for electrons is the insulator's conduction edge less the channel's. By our own rule, the glass's valence edge passes over one filled level for every 20 anions, which in oxides usually puts it 0.2 to 0.7 eV under the highest, and with nitrogen can put it further. Its conduction edge passes over up to as many empty levels that are spread over fewer than ten atoms.", "run_times": ["r²SCAN and HSE06 on the channel's crystal (8 atoms): 8 s on 16 vCPUs (Intel Xeon).", "melt, quench and vibrations of the glass with PET-MAD, 6 runs (131 atoms): 1,209 to 3,843 s each on 4 vCPUs (AMD EPYC, Intel Xeon).", "r²SCAN relaxation of the glass in the DFT code, 6 runs (131 atoms): 107 to 351 s each on 16 vCPUs (AMD EPYC, Intel Xeon).", "levels of the glass in the DFT code, once with HSE06 and twice with dielectric-dependent PBE0, 6 runs (131 atoms): 126 to 212 s each on 16 vCPUs (AMD EPYC, Intel Xeon).", "melt and quench of the insulator on the channel with PET-MAD, 10 runs (308 atoms): 922 to 2,103 s each on 16 vCPUs (AMD EPYC, Intel Xeon).", "r²SCAN relaxation of the stack in the DFT code, 10 runs (404 atoms): 132 to 825 s each on 16 vCPUs (AMD EPYC, Intel Xeon)."]}